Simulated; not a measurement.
{"fragment": "HCN", "formula": "CHN", "face": "Mo₅Si₃(110)", "about": "Part of a network of reactions for the thermal atomic layer deposition of Mo5Si3 on itself. The slab was cut from the crystal at rev-vdW-DF2's lattice (a = 9.661, c = 4.905 Å), and is 6.8 Å thick, with its lowest 39% of atoms held and Si outermost. In rev-vdW-DF2 it had the lowest surface energy of 18 endings of 3 low-index faces that aren't polar, each in its smallest cell, at chemical potentials midway between those of the film's equilibria with its two neighbouring solids. In rev-vdW-DF2's tests of this slab with Cl, CO and an adatom, a finer k-mesh than the energies' moved an energy of adsorption by up to 0.01 eV (0.7%), a wider cell (where the site was the same) by 0.010 eV (0.5%), and more held layers by 0.11 eV (5.8%), where the percentages are of those energies' mean size.", "method": "Plane-wave PAW DFT. rev-vdW-DF2 made the structures and vibrations, from starts that learned potentials proposed, and r²SCAN+rVV10, optB88-vdW and RPBE are single points on those structures. optB88-vdW is close kin to rev-vdW-DF2, so their agreement shows little, and RPBE has no dispersion, so it binds large fragments too weakly. A star marks what is adsorbed. Each fragment is alone in its cell on a clean face, where a film that grows is crowded and rough. Energies are electronic, with no zero-point energy unless they say so. The slab is Mo30Si24, with its lowest 21 atoms held, in a cell of 1.01 nm² by 22.5 Å, with a dipole correction. Its k-mesh is 2×2 shifted for structures and 3×3 for energies, which are extrapolated from a Gaussian smearing of 0.2 eV. Each energy had a search for lower electronic states. rev-vdW-DF2's also tested for a magnet, and the other methods have spin only where it found one. Free molecules and solids were relaxed in rev-vdW-DF2 too, in cells and meshes of their own, and each method has one cutoff for them and the slab. Atoms count as bonded within 1.22 times the sum of their covalent radii plus 0.1 Å, and hollows of different stacking aren't told apart. Wavenumbers are with the slab held still, so by the reduced mass the stretch of a bond to one of its atoms is too low, by up to about half where that atom is much the lighter.", "search": "The learned potential PET-MAD relaxed 40 starts, which were made by docking it at random sites. It then tried 16 changes to the lowest. Another learned potential relaxed 96 more starts. DFT relaxed 5 of the proposed structures.", "known_errors": ["Against 9 binding energies of H, O and small molecules on Ru, Rh and Ir, derived from measurements, the mean absolute error was 0.33 eV (29% of the mean size) in rev-vdW-DF2, 0.49 (43%) in r²SCAN+rVV10, 0.33 (29%) in optB88-vdW and 0.29 (25%) in RPBE. In rev-vdW-DF2, all of them were too strong. RPBE's error is mostly that of NH₃ and two alkanes, which it binds too weakly or not at all. In rev-vdW-DF2, 7 differences between them of over 0.2 eV (0.61 on average) were 25% off, and 100% had the right sign. So rev-vdW-DF2 missed our pass mark (0.2 eV and 25%, with differences under 50% off and 85% right in sign). Trends between faces are barely tested. No measured case had a halogen, a precursor or a large ligand, or was on Mo or a compound.", "A random 75 early fragments were searched again, about three times as hard and from another seed. In rev-vdW-DF2 that found a state over 0.1 eV lower (3% of a mean formation energy) in 6 of them, by at most 0.8 eV. The larger ones among them had had about 50 to 65 starts on PET-MAD, where later ones have 112."], "first_starts_that_became_something_else_on_PET-MAD": {"CN* + H*": 1}, "adsorption_energy_eV": {"reaction": "HCN(g) → HCN*", "rev-vdW-DF2": -1.65, "r²SCAN+rVV10": -1.77, "optB88-vdW": -1.55, "RPBE": -0.86, "range": "0.91 eV, 62% of their mean size (0.22 eV without RPBE)", "signs": "agree"}, "formation_energy_eV": {"reaction": "CH4(g) + NH3(g) → HCN* + 3 H2(g)", "rev-vdW-DF2": 1.56, "r²SCAN+rVV10": 1.81, "optB88-vdW": 1.54, "RPBE": 2.34, "range": "0.80 eV, 44% of their mean size (0.27 eV without RPBE)", "signs": "agree"}, "desorption": {"about": "Whole, by detailed balance with an ideal gas, assuming that every collision sticks with no barrier, on 15 sites a nm². It may react sooner. The adsorbate's atoms vibrate harmonically on a rigid slab, with imaginary modes and those under 50 cm⁻¹ raised to that, which understates the entropy of what is loosely bound.", "°C": [200, 300, 400], "rev-vdW-DF2_zero_point_change_on_adsorbing_eV": 0.05, "free_energy_of_adsorption_at_10_Pa_eV": {"rev-vdW-DF2": [-0.42, -0.16, 0.09], "r²SCAN+rVV10": [-0.54, -0.28, -0.03], "optB88-vdW": [-0.32, -0.07, 0.19], "RPBE": [0.37, 0.63, 0.88]}, "log10_rate_constant_per_s": {"rev-vdW-DF2": [-0.3, 2.7, 4.8], "r²SCAN+rVV10": [-1.5, 1.7, 3.9], "optB88-vdW": [0.8, 3.6, 5.5], "RPBE": [8.2, 9.7, 10.7], "range": [9.7, 8.0, 6.8], "range_without_RPBE": [2.3, 1.9, 1.6]}}, "in_rev-vdW-DF2": {"bonded": "C to 2 Mo; N to 2 Mo and 1 Si", "bonds_to_the_slab_Å": {"C1–Mo(s)": [2.14, 2.14], "N3–Si(s)": [1.75], "N3–Mo(s)": [2.17, 2.17]}, "own_bonds_Å": {"C1–H2": 1.09, "C1–N3": 1.36}, "bader_charge_e": -1.46, "bader_charges_e": {"C1": 0.03, "H2": 0.09, "N3": -1.58}, "work_function_eV": {"clean": 4.92, "with_it": 4.74}, "d_band_centre_of_the_bonded_atoms_when_clean_eV": -0.32, "largest_move_of_a_slab_atom_Å": 0.19, "wavenumbers_cm-1": "182 315 379 380 530 643 997 1252 3058", "poses_and_their_eV_above_it_on_the_structures_mesh": [["C to 1 Mo and 1 Si; N to 2 Mo", -0.02], ["C to 2 Mo; N to 2 Mo and 1 Si", 0.0], ["C to 1 Mo and 1 Si; N to 1 Mo and 1 Si", 0.17], ["C to 1 Mo; N to 2 Mo", 0.34]], "structure_Å": "C1 0.00 0.00 0.79; H2 0.16 -0.15 1.86; N3 -0.91 0.84 0.24; Mo(s) 0.97 1.02 -0.83; Mo(s) -0.94 -1.04 -0.83; Si(s) -1.91 1.78 -0.85"}, "run_times": ["a search for a fragment's poses with the learned potential PET-MAD (57 atoms): 124 s on 16 vCPUs (Intel Xeon).", "relaxations with a learned potential, and not DFT (57 atoms): 8 s on one shared H100.", "rev-vdW-DF2 relaxation of a slab, 6 runs (54 to 57 atoms): 20 to 223 s each on 16 vCPUs (AMD EPYC, Intel Xeon).", "rev-vdW-DF2 single point on a slab, with a search for lower electronic states, 4 runs (54 to 57 atoms): 14 to 276 s each on 16 vCPUs (AMD EPYC, Intel Xeon).", "r²SCAN+rVV10 single point on a slab, with a search for lower electronic states, 2 runs (54 to 57 atoms): 92 to 105 s each on 16 vCPUs (AMD EPYC, Intel Xeon).", "optB88-vdW single point on a slab, with a search for lower electronic states, 2 runs (54 to 57 atoms): 19 to 55 s each on 16 vCPUs (AMD EPYC, Intel Xeon).", "RPBE single point on a slab, with a search for lower electronic states, 2 runs (54 to 57 atoms): 16 to 35 s each on 16 vCPUs (AMD EPYC).", "rev-vdW-DF2 force constants of an adsorbate by finite differences in the DFT code (57 atoms): 187 s on 16 vCPUs (AMD EPYC)."]}